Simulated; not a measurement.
{"formula": "MgAl6O10", "space_group": "Cm", "property": "refractive index and optical absorption", "method": {"name": "r²SCAN by independent particles, moved to HSE06's gap, without excitons, local fields, phonons or spin–orbit coupling", "program": "dft", "known_error": "In our tests on 54 crystals with direct gaps over 1.2 eV, it missed the refractive index measured below the gap by 3% on average, while Abbe numbers were about a quarter too high, and absorption near the edge was often only half the measured."}, "notes": ["The remaining notes are on the crystal's structure and ground state.", "The gap in r²SCAN is typically 20 to 30% too narrow, by our tests."], "caution": "The crystal's structure or ground state is in some doubt; see the notes after the results.", "values": {"refractive_index_at_long_wavelengths": 1.68, "electronic_permittivity": 2.81, "refractive_index_at_589_nm": 1.69, "birefringence_at_long_wavelengths": 0.005, "birefringence_at_589_nm": 0.005, "abbe_number": 80, "onset_of_direct_absorption_at_1_per_μm_eV": 6.4, "onset_above_band_gap_eV": 1.6, "onset_of_direct_absorption_at_10_per_μm_eV": 8.06, "direct_absorption_at_589_nm_per_μm": 0, "efficiency_of_an_ideal_solar_cell_0.5_μm_thick_by_direct_absorption_percent": 0.0}, "measured": ["Measured on MgAl6O10 (spinel, Fd-3m): refractive index 1.7266 (at 589 nm, synthetic, MgO.3Al2O3)."], "structure": {"cell": {"a": 9.746, "b": 5.666, "c": 23.282, "beta": 98.05}, "sites": [["Mg", "2a", 0.0008, 0, -0.0002], ["Mg", "2a", 0.0526, 0, 0.149], ["Mg", "2a", 0.403, 0, 0.2022], ["Mg", "2a", 0.4592, 0, 0.3571], ["Al", "2a", 0.118, 0, 0.8705], ["Al", "2a", 0.1366, 0, 0.3768], ["Al", "2a", 0.1931, 0, 0.5945], ["Al", "2a", 0.2508, 0, 0.7514], ["Al", "2a", 0.326, 0, 0.9743], ["Al", "2a", 0.5124, 0, 0.5693], ["Al", "2a", 0.5252, 0, 0.0736], ["Al", "2a", 0.649, 0, 0.9435], ["Al", "2a", 0.7204, 0, 0.6755], ["Al", "2a", 0.7277, 0, 0.175], ["Al", "2a", 0.7959, 0, 0.4014], ["Al", "2a", 0.8544, 0, 0.5505], ["Al", "2a", 0.9262, 0, 0.7791], ["Al", "2a", 0.9303, 0, 0.276], ["Al", "4b", 0.0758, 0.2499, 0.4746], ["Al", "4b", 0.1779, 0.248, 0.2759], ["Al", "4b", 0.2772, 0.2479, 0.0736], ["Al", "4b", 0.3766, 0.2589, 0.8705], ["Al", "4b", 0.4766, 0.2455, 0.6758], ["O", "2a", 0.0647, 0, 0.7233], ["O", "2a", 0.0818, 0, 0.2314], ["O", "2a", 0.1633, 0, 0.5197], ["O", "2a", 0.1951, 0, 0.0266], ["O", "2a", 0.2634, 0, 0.3213], ["O", "2a", 0.277, 0, 0.8295], ["O", "2a", 0.3741, 0, 0.1169], ["O", "2a", 0.3794, 0, 0.6249], ["O", "2a", 0.4627, 0, 0.9225], ["O", "2a", 0.4906, 0, 0.4386], ["O", "2a", 0.5683, 0, 0.7117], ["O", "2a", 0.5981, 0, 0.2273], ["O", "2a", 0.6708, 0, 0.5286], ["O", "2a", 0.6765, 0, 0.0234], ["O", "2a", 0.7773, 0, 0.3212], ["O", "2a", 0.7923, 0, 0.8276], ["O", "2a", 0.8569, 0, 0.1187], ["O", "2a", 0.8769, 0, 0.6328], ["O", "2a", 0.973, 0, 0.918], ["O", "2a", 0.9826, 0, 0.4255], ["O", "4b", 0.0178, 0.2242, 0.8274], ["O", "4b", 0.0345, 0.2243, 0.3207], ["O", "4b", 0.1226, 0.2607, 0.6272], ["O", "4b", 0.1343, 0.2785, 0.1189], ["O", "4b", 0.2088, 0.2487, 0.4214], ["O", "4b", 0.231, 0.2312, 0.9226], ["O", "4b", 0.3192, 0.28, 0.227], ["O", "4b", 0.3287, 0.2643, 0.7232], ["O", "4b", 0.4182, 0.2219, 0.0264], ["O", "4b", 0.4422, 0.2539, 0.5306]], "relaxed_in": "r²SCAN", "starting_structure": "a calculated one from the Materials Project"}, "ground_state": {"method": "r²SCAN", "program": "dft", "energy_above_hull_meV_per_atom": 65, "magnetic_order": "none"}, "notes_on_the_results": {"notes": ["Every transition is moved up by 1.04 eV, which makes the least direct gap 4.81 eV, as in HSE06. That is also its band gap. The calculated cell is nearly 5 copies of a smaller one, whose bands it folds together, so the least direct gap here may be an indirect gap of that smaller cell.", "The transition across r²SCAN's least direct gap, at Γ in this cell's folded zone, is weak: its Kane energy 2|p|²/m is 0.03 eV, as a mean over polarisations. The first transition at that point whose mean Kane energy is 1 eV or more lies 1.70 eV higher.", "Direct absorption that is under 1 per μm, but can still matter in a thick piece, begins at the least direct gap of 4.81 eV.", "Some polarisation reaches 1 per μm at 5.78 eV, and at 6.51 eV all of them do, a spread of 0.72 eV. The first polarisation lies along a and the last along b, 90° apart. In between, the strongest absorption falls back to 1.8 per μm, at 6.34 eV.", "The onsets share the error of HSE06's gap. In our tests on crystals other than halides to which it gave 4 to 6 eV, HSE06 missed 14 measured band gaps by 0.4 eV on average, nearly always too narrow, and 28 edges of absorption by as much, either way.", "The remaining notes are on the crystal's structure and ground state.", "Another structure of this formula, one from the Materials Project in space group Cm too but with its atoms arranged differently, lies 27 meV per atom below the crystal."]}, "run_times": {"this_property": ["HSE06 single point with band energies (68 atoms, 12 k-points, bands at 2 k-points): 2.6 min on 16 vCPUs (Intel Xeon).", "r²SCAN single point with independent-particle optics (68 atoms, 32 k-points, 16-point k-mesh for the optics, 334 bands, k·p interpolation between the k-points): 91 s on 16 vCPUs (Intel Xeon).", "r²SCAN single point with independent-particle optics (68 atoms, 32 k-points, 1 k-point for the optics, 101 empty bands): 38 s on 16 vCPUs (Intel Xeon).", "Together these used 76 vCPU-minutes."]}}